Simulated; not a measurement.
{"series": "Capture at the levels of Al_Si–C_Si in α-quartz SiO₂", "what_changes": "the charge", "about": "These values are gathered from the members' own records, and the series may have further members that aren't given here. A pair of members is compared in the methods that have both. The methods disagree on it if two put it in opposite orders, each by more than any stated margin, and it's otherwise too close to tell if one is within that margin. Signs are counted likewise. A percentage is null where the mean size is within the margin. Agreement between methods doesn't show that they're right.", "quantities": [{"quantity": "the level above the valence band, in eV", "methods_and_checks": ["DFT, in supercells of 120 to 224 sites, with the screened hybrid HSE06, r²SCAN with 1/ε∞ of exact exchange (DD-r²SCAN), the middle-range hybrid HISS and plain r²SCAN. Each has its own band edges and its own curves, along the line between the two charges' minima. A small v is a vacancy. HSE06's levels passed their lab check, missing 55 measured ones, mostly in Si, Ge and GaN, by 0.13 eV on average (10% of the gap), while HISS's and r²SCAN's failed it. HSE06's differences within a host missed by 0.14 eV, nearly their own mean size, its only three in oxides were about 0.4 eV too shallow, and no gate oxide or silicon nitride was checked."], "members": [{"member": "(+1/0)", "note": "Its own record has further notes.", "HSE06": 0.47, "DD-r²SCAN": 2.16, "HISS": 1.03, "r²SCAN": 0.03}, {"member": "(0/-1)", "note": "Its own record has further notes.", "HSE06": 2.04, "DD-r²SCAN": 3.93, "HISS": 2.69, "r²SCAN": 1.27}], "agreement": {"margin": 0.03, "all methods": {"on_each_member's_sign": {"disagree": 0}, "on_each_pair's_order": {"disagree": 0}}, "DD-r²SCAN against HSE06": {"on_each_member's_sign": {"agree": 2, "disagree": 0}, "on_each_pair's_order": {"disagree": 0}, "mean_difference": 1.79, "mean_absolute_difference_as_percent_of_the_mean_size": 142.6, "mean_absolute_difference_in_changes_between_members_as_percent_of_their_mean_size": 12.7}, "HISS against HSE06": {"on_each_member's_sign": {"agree": 2, "disagree": 0}, "on_each_pair's_order": {"disagree": 0}, "mean_difference": 0.605, "mean_absolute_difference_as_percent_of_the_mean_size": 48.2, "mean_absolute_difference_in_changes_between_members_as_percent_of_their_mean_size": 5.7}, "r²SCAN against HSE06": {"on_each_member's_sign": {"disagree": 0}, "on_each_pair's_order": {"disagree": 0}, "mean_difference": -0.605, "mean_absolute_difference_as_percent_of_the_mean_size": 48.2, "mean_absolute_difference_in_changes_between_members_as_percent_of_their_mean_size": 21.0}}}, {"quantity": "the mean of the two charges' relaxation energies, in eV", "methods_and_checks": ["DFT, in supercells of 120 to 224 sites, with the screened hybrid HSE06, r²SCAN with 1/ε∞ of exact exchange (DD-r²SCAN), the middle-range hybrid HISS and plain r²SCAN. Each has its own band edges and its own curves, along the line between the two charges' minima. A small v is a vacancy. These missed their lab check: 20 in HSE06, mostly in GaN, were too large by 0.17 eV on average (53% of their mean), as an offset and not a factor, though changes within a host were good to 28%."], "members": [{"member": "(+1/0)", "note": "Its own record has further notes. HSE06's and r²SCAN's rest on an extended curve.", "HSE06": 1.08, "DD-r²SCAN": 1.68, "HISS": 1.51, "r²SCAN": 0.59}, {"member": "(0/-1)", "note": "Its own record has further notes. r²SCAN's rests on an extended curve.", "HSE06": 1.98, "DD-r²SCAN": 2.44, "HISS": 2.33, "r²SCAN": 1.68}], "agreement": {"margin": 0.03, "all methods": {"on_each_member's_sign": {"agree": 2, "disagree": 0}, "on_each_pair's_order": {"disagree": 0}}, "DD-r²SCAN against HSE06": {"on_each_member's_sign": {"agree": 2, "disagree": 0}, "on_each_pair's_order": {"disagree": 0}, "mean_difference": 0.53, "mean_absolute_difference_as_percent_of_the_mean_size": 34.6, "mean_absolute_difference_in_changes_between_members_as_percent_of_their_mean_size": 15.6}, "HISS against HSE06": {"on_each_member's_sign": {"agree": 2, "disagree": 0}, "on_each_pair's_order": {"disagree": 0}, "mean_difference": 0.39, "mean_absolute_difference_as_percent_of_the_mean_size": 25.5, "mean_absolute_difference_in_changes_between_members_as_percent_of_their_mean_size": 8.9}, "r²SCAN against HSE06": {"on_each_member's_sign": {"agree": 2, "disagree": 0}, "on_each_pair's_order": {"disagree": 0}, "mean_difference": -0.395, "mean_absolute_difference_as_percent_of_the_mean_size": 25.8, "mean_absolute_difference_in_changes_between_members_as_percent_of_their_mean_size": 21.1}}}, {"quantity": "the classical barrier to capturing a hole, in eV, where the level is in the gap and the curves give one under 2.5", "methods_and_checks": ["DFT, in supercells of 120 to 224 sites, with the screened hybrid HSE06, r²SCAN with 1/ε∞ of exact exchange (DD-r²SCAN), the middle-range hybrid HISS and plain r²SCAN. Each has its own band edges and its own curves, along the line between the two charges' minima. A small v is a vacancy. These missed their lab check: half of 16 in HSE06 were 0.12 to 2.3 eV where the measured activation energy is under 0.09, so a high one doesn't show that the real capture is slow."], "members": [{"member": "(+1/0)", "note": "Its own record has further notes. HSE06's, DD-r²SCAN's, HISS's and r²SCAN's rest on an extended curve.", "HSE06": 0.05, "DD-r²SCAN": 0.06, "HISS": 0.03}, {"member": "(0/-1)", "note": "Its own record has further notes. HSE06's, DD-r²SCAN's, HISS's and r²SCAN's rest on an extended curve.", "HSE06": 0.04, "HISS": 0.01, "r²SCAN": 0.04}]}]}